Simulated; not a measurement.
{"formula": "Y5Mg3", "space_group": "P4/mmm", "property": "orbital make-up of the electronic states", "method": {"name": "r²SCAN, with Löwdin's projections of the states", "program": "our DFT code", "known_error": "In our tests on 61 crystals, our DFT code and VASP agreed within 0.05 eV on a centre and 1 point on a share nine times in ten, but another choice of orbitals often changes a share by 10 to 60% of itself, and typically moves a centre by 0.1 eV, or by 0.3 for an early metal's d and 0.7 for a metal's p."}, "notes": ["Our DFT code projects the states on free atoms' orbitals, made orthogonal by Löwdin's method, and our own script averages over energy, so counts and shares are approximate.", "A shell's centre is the mean energy of the middle 80% of its filled states, over all its element's atoms, and its marks are the means around their 10% and 90% points. Its count includes its share of the bonds, so a formally empty shell has one too.", "Energies are from the Fermi level, and states are counted down to −17 eV. A shell may have gaps between its marks, so its centre is a mean and needn't be a level. Weight in a distant band can pull a mark far out, and the centre too.", "Densities of states are of both spins, and are converged to about 5%, except beside narrow peaks and in dips. Those at the Fermi level are averaged over about 0.1 eV, so beside a steep edge they take in its tail.", "The rest of the states lies in shells that aren't named, such as most elements' outer s, or in no orbital, as between the atoms. Most metals' empty p shells aren't projected on, so their neighbours' counts and shares take in part of that weight.", "The d shell of Y is wide enough to take in part of the neighbours' states, so its weight in the filled states and at the Fermi level can be too high.", "The remaining notes are on the crystal's structure and ground state.", "r²SCAN can give a metal moments that are too large, or that the real one lacks, and can choose the wrong order."], "caution": "The crystal's structure or ground state is in some doubt; see the notes after the results.", "structure": {"cell": {"a": 3.776, "c": 16.499}, "sites": [["Y", "1a", 0, 0, 0], ["Y", "2g", 0, 0, 0.2373], ["Y", "2h", 0.5, 0.5, 0.3816], ["Mg", "1b", 0, 0, 0.5], ["Mg", "2h", 0.5, 0.5, 0.1171]], "relaxed_in": "r²SCAN", "starting_structure": "a calculated one from the Alexandria database"}, "values": {"filled_shells": {"Y 4d": {"electrons_per_atom": 2.3, "centre_eV": -1.01, "lower_mark_eV": -2.5, "upper_mark_eV": -0.2}}, "states_at_the_fermi_level_per_eV_per_atom": 0.87, "mean_states_per_eV_per_atom_in_ranges_from_the_fermi_level": {"−1.5 to 0 eV": 0.96, "−0.3 to 0 eV": 1.07, "0 to 0.3 eV": 0.89, "0 to 1.5 eV": 0.82}, "shares_at_the_fermi_level_percent": {"Y 4d": 74, "the rest": 26}, "states_at_the_fermi_level_per_eV_per_atom_of_its_element": {"Y 4d": 1.02}}, "ground_state": {"method": "r²SCAN", "program": "our DFT code", "energy_above_hull_meV_per_atom": 9, "magnetic_order": "antiferromagnetic", "kind_of_order_is_decided_in_this_method": false}, "notes_on_the_results": {"notes": ["Within 1.5 eV of the Fermi level the density of states, per eV and atom and averaged over about 0.1 eV, is highest (1.19) at the upper end of that range. Within 1.5 eV of the Fermi level it is lowest (0.53) at the lower end of that range.", "The remaining notes are on the crystal's structure and ground state.", "The magnetic order is undecided, since the lowest states are too close to rank with confidence."]}, "run_times": {"this_property": ["Our DFT code, r²SCAN single point with density of states (16 atoms, 300 k-points, 867-point k-mesh for the density of states, spin-polarised): 2.8 min on 16 vCPUs (AMD EPYC)."]}}